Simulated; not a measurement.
{"material": "amorphous SiO₂/largely crystalline HfO₂ with an oxide layer of 50% Sr and 50% Zr, at 10.9×10¹⁴ cations/cm²", "family": "thinner and thicker dipole layers between amorphous silica and largely crystalline hafnia", "design": {"dopant": "Zr", "codopant": "Sr", "share": 50, "cations": 12}, "added_cations_1e14_per_cm2": {"Sr": 5.44, "Zr": 5.44}, "method": "Learned potentials made this structure. NEP89 quenched the two films, and PET-MAD relaxed them, and then, with every mass set to 25 u, melted the middle of the stack at 5000 K, held it at 3200 K for 4.5 ps, cooled it to 1400 K in 9 ps and then to 100 K, and relaxed it. r²SCAN at 500 eV (PAW, Γ point, dipole correction) then relaxed it for up to 12 steps, towards 0.12 eV/Å. Atoms tagged 0 stayed where the potentials put them, and those tagged 2 moved as one body. The undoped stacks' and crystalline oxides' values were calculated beforehand in the DFT code, with the same PAW files. A threshold shift is the vacuum step of a blank, which is the same stack with a layer of HfO₂, less this stack's. The blank's layer has as many cations as this one. What HSE06 adds to the blank is taken from a blank with eight. No cell was tested for whether bonds still join the silica to the hafnia.", "check_against_measurements": "At this dose the method failed its check. With La, Al and Y, mean shifts from the blank were 0.37 V off, where predicting no shift gives 0.29, though the three came out in the measured order. From the stack with no layer, which wasn't the check's zero, they were 0.20 V off. The measured values were interpolated or scaled from other doses, and the other elements and quantities are unchecked at this one. Measured with Sr alone, in other stacks: the most negative of five caps of unknown dose (Kirsch et al., Applied Physics Letters, 2008), whose shifts were 0.25 to 0.6 V in size (Sivasubramani et al., VLSI Symposium 2007). No measured shift was compared for Zr.", "limits": "There is no silicon channel, gate metal or fixed charge, and the layer was put at the interface by hand. The potentials have no explicit long-range electrostatics. PET-MAD's energies favour large dipoles more than r²SCAN's do, so it probably exaggerates differences between layers. The slab's free faces can set its gap. The melt's height is fixed by an assumed volume for each oxide, which the added thickness mostly repeats.", "note": "This is one small glass. Its step scatters from glass to glass by 0.6 to 1.2 V, depending on the layer, so only the mean of many is a prediction. A state's shares are as the DFT code divides it among the atoms, and another division would give other shares.", "zero_of_the_shifts": "The blank only adds HfO₂ to HfO₂, which should shift nothing, yet its vacuum step lies 0.41 ± 0.05 V from that of the stack with no layer, for an unknown cause. So the zero of these shifts is unsure by about that much, and those from the blank were mostly more negative than the measured ones.", "threshold_shift_of_all_cells_V": {"mean": -0.906, "standard_error": 0.074, "cells": 127, "mean_from_the_stack_with_no_layer": -0.501}, "r2SCAN": {"vacuum_step_hafnia_less_silica_eV": -0.063, "slab_gap_eV": 4.002, "highest_filled_state_shares": {"O": 0.95, "Si": 0.0, "Hf": 0.05, "Sr": 0.0, "Zr": 0.0}, "lowest_empty_state_shares": {"O": 0.44, "Si": 0.02, "Hf": 0.06, "Sr": 0.03, "Zr": 0.45}, "threshold_shift_V": -1.049, "largest_force_left_eV_per_angstrom": 0.068, "dopants": {"Sr": {"effective_coordination_number": 5.94, "oxygen_bond_angstrom": 2.553, "share_of_its_oxygens_on_Si": 0.47, "share_of_its_oxygens_on_Hf": 0.53}, "Zr": {"effective_coordination_number": 5.47, "oxygen_bond_angstrom": 2.086, "share_of_its_oxygens_on_Si": 0.42, "share_of_its_oxygens_on_Hf": 0.46}}, "Si_O_Si_bridges": 40, "oxygens_on_one_Si": 16, "O_O_bonds": 0}, "structure_from_the_learned_potentials": {"cell_angstrom": [10.5, 10.5, 31.0], "elements": "O O O Si O Si Si Si O O O O O O Si O Si Si O O O O O O Si O Si O O Si Si Si O Si O O O Si Si O O O O O O O O Si O O O Si O Si O O O O O O Si O Si O Si O Si O Si O Si O O O O O O O Hf O O O O O O Hf Hf Hf O Hf O Hf O O Hf O O O O O O O O O O Hf O O Hf O O O O Hf O Hf Hf O O O O Hf O Hf O O Hf O O O Hf Hf O O Hf Hf Hf Hf O Hf Hf O O Hf Sr O O O O Zr O Sr Sr O O O O Zr O O O O O Sr O O Zr Sr Sr Zr O O Zr Zr", "tags": "101000111111111001111000110001010101111100111011101011100000001001110000112112112122122211111222121211211222112211112222212112211111212222212221111111111111111111111111111111", "positions_angstrom": [[5.277, 7.721, 11.857], [4.009, 0.845, 6.028], [0.01, 0.55, 12.19], [4.506, 9.771, 6.143], [3.148, 3.468, 6.496], [2.521, 4.906, 7.092], [2.734, 5.049, 9.934], [8.856, 3.01, 9.529], [8.121, 0.782, 10.945], [9.204, 5.814, 11.065], [8.56, 2.014, 13.252], [2.196, 4.846, 16.042], [1.273, 5.588, 10.254], [8.473, 4.918, 15.799], [5.422, 3.123, 13.925], [4.399, 2.02, 8.388], [7.486, 9.611, 6.335], [3.856, 2.394, 9.913], [2.134, 2.22, 13.195], [3.484, 1.172, 10.919], [0.796, 8.71, 13.888], [7.993, 0.663, 6.193], [10.472, 0.589, 6.578], [8.596, 8.468, 5.92], [7.603, 9.774, 10.789], [6.33, 5.547, 10.758], [9.773, 7.464, 6.476], [3.448, 8.718, 5.432], [9.188, 4.302, 8.606], [3.321, 1.285, 12.554], [3.411, 1.947, 7.091], [9.655, 3.807, 16.213], [0.634, 7.739, 5.587], [9.246, 1.477, 11.877], [2.069, 1.305, 7.749], [2.875, 10.324, 13.077], [0.634, 6.382, 12.668], [8.587, 6.516, 15.468], [0.131, 6.416, 11.075], [7.436, 3.298, 10.236], [2.666, 6.396, 6.384], [0.243, 10.16, 8.974], [8.644, 8.901, 9.922], [2.605, 3.433, 10.081], [1.492, 1.216, 15.581], [9.349, 5.873, 6.404], [6.116, 9.806, 10.076], [0.871, 7.118, 14.109], [0.472, 7.965, 10.562], [8.902, 1.745, 8.472], [4.968, 3.263, 10.657], [9.834, 4.478, 7.117], [3.759, 6.086, 10.719], [6.296, 3.983, 11.098], [9.756, 2.728, 10.888], [1.863, 9.152, 7.272], [10.144, 7.732, 8.053], [6.03, 9.548, 5.562], [9.42, 3.087, 6.312], [0.948, 4.583, 7.266], [9.185, 1.55, 6.872], [3.348, 5.159, 8.449], [5.294, 6.745, 10.558], [7.209, 9.273, 7.898], [2.166, 7.961, 6.158], [6.357, 3.876, 12.747], [10.12, 8.706, 9.365], [0.163, 3.672, 14.938], [1.078, 0.036, 7.634], [4.611, 9.432, 7.741], [5.838, 8.989, 8.696], [5.655, 7.423, 9.084], [0.392, 4.241, 21.814], [2.537, 10.356, 19.273], [1.707, 4.281, 25.515], [6.742, 9.85, 14.727], [8.232, 7.728, 21.754], [4.146, 0.772, 25.565], [0.888, 0.199, 13.911], [8.776, 2.493, 16.41], [1.742, 2.534, 23.559], [3.072, 7.2, 20.314], [1.706, 0.781, 25.512], [6.959, 7.776, 25.516], [0.644, 0.874, 21.942], [5.584, 4.275, 24.042], [0.336, 4.278, 24.04], [8.252, 6.024, 25.14], [3.402, 1.824, 21.014], [7.222, 2.386, 21.373], [8.241, 9.188, 19.573], [1.862, 6.004, 21.391], [6.129, 5.763, 19.894], [4.149, 4.274, 25.566], [5.584, 0.773, 24.043], [9.397, 0.777, 25.568], [4.576, 8.4, 18.529], [1.744, 9.526, 23.558], [7.435, 0.477, 17.269], [9.4, 4.276, 25.566], [6.371, 2.601, 15.108], [0.491, 7.547, 21.777], [9.715, 2.529, 23.75], [5.329, 5.769, 17.096], [5.815, 4.172, 21.962], [8.25, 9.524, 25.141], [9.72, 9.529, 23.752], [4.467, 2.524, 23.752], [7.073, 9.422, 21.505], [0.494, 8.201, 18.827], [6.994, 6.027, 23.557], [9.718, 6.026, 23.747], [2.958, 4.363, 21.696], [4.422, 3.466, 20.653], [5.632, 8.081, 21.836], [9.85, 4.185, 19.961], [8.249, 2.526, 25.143], [4.469, 9.523, 23.75], [6.995, 9.52, 23.559], [6.959, 4.278, 25.513], [1.708, 7.775, 25.509], [8.561, 0.726, 18.895], [1.745, 6.023, 23.554], [2.461, 8.494, 18.492], [8.851, 6.005, 19.888], [4.469, 6.024, 23.75], [0.333, 0.78, 24.042], [7.825, 6.721, 14.049], [5.835, 0.63, 21.937], [8.338, 4.115, 21.478], [9.674, 7.773, 20.241], [1.584, 2.475, 21.457], [9.4, 7.774, 25.562], [8.222, 0.716, 20.99], [0.336, 7.775, 24.038], [5.587, 7.773, 24.043], [3.0, 6.023, 25.138], [2.999, 2.526, 25.141], [4.149, 7.773, 25.566], [7.31, 5.868, 21.447], [3.0, 9.522, 25.14], [6.992, 2.524, 23.56], [6.956, 0.775, 25.513], [4.596, 6.439, 18.903], [10.104, 8.951, 16.673], [10.315, 0.5, 18.114], [8.569, 2.72, 19.317], [3.739, 4.496, 19.065], [10.232, 6.714, 15.197], [1.714, 0.912, 17.774], [4.708, 1.85, 13.194], [3.361, 9.858, 21.521], [8.974, 4.493, 13.012], [5.009, 7.53, 14.852], [2.59, 2.699, 17.22], [2.006, 9.548, 16.884], [1.041, 2.895, 19.502], [2.148, 3.066, 15.124], [10.326, 4.319, 17.601], [4.231, 4.088, 14.57], [0.97, 5.549, 19.638], [7.572, 9.116, 12.228], [9.62, 0.084, 14.939], [6.664, 3.571, 17.539], [2.419, 6.847, 14.401], [6.015, 2.541, 19.791], [3.896, 6.048, 15.676], [6.212, 8.887, 16.926], [2.872, 8.116, 12.224], [1.922, 4.548, 18.046], [2.848, 6.59, 17.574], [8.148, 7.519, 16.593], [7.904, 1.034, 15.137], [6.488, 8.198, 13.584]]}, "structure_after_r2SCAN": {"cell_angstrom": [10.5, 10.5, 31.0], "elements": "O O O Si O Si Si Si O O O O O O Si O Si Si O O O O O O Si O Si O O Si Si Si O Si O O O Si Si O O O O O O O O Si O O O Si O Si O O O O O O Si O Si O Si O Si O Si O Si O O O O O O O Hf O O O O O O Hf Hf Hf O Hf O Hf O O Hf O O O O O O O O O O Hf O O Hf O O O O Hf O Hf Hf O O O O Hf O Hf O O Hf O O O Hf Hf O O Hf Hf Hf Hf O Hf Hf O O Hf Sr O O O O Zr O Sr Sr O O O O Zr O O O O O Sr O O Zr Sr Sr Zr O O Zr Zr", "tags": "101000111111111001111000110001010101111100111011101011100000001001110000112112112122122211111222121211211222112211112222212112211111212222212221111111111111111111111111111111", "positions_angstrom": [[5.463, 7.607, 11.856], [4.009, 0.845, 6.028], [0.208, 0.474, 12.106], [4.506, 9.771, 6.143], [3.148, 3.468, 6.496], [2.521, 4.906, 7.092], [2.798, 5.021, 9.947], [8.931, 2.99, 9.532], [8.27, 0.726, 10.896], [9.333, 5.784, 11.169], [8.778, 1.904, 13.218], [2.485, 4.719, 15.992], [1.339, 5.586, 10.195], [8.825, 4.791, 15.786], [5.68, 2.973, 13.892], [4.399, 2.02, 8.388], [7.486, 9.611, 6.335], [3.934, 2.385, 9.923], [2.384, 2.133, 13.122], [3.642, 1.108, 10.868], [1.123, 8.621, 13.948], [7.993, 0.663, 6.193], [10.472, 0.589, 6.578], [8.596, 8.468, 5.92], [7.652, 9.756, 10.766], [6.452, 5.477, 10.658], [9.773, 7.464, 6.476], [3.448, 8.718, 5.432], [9.188, 4.302, 8.606], [3.56, 1.187, 12.506], [3.411, 1.947, 7.091], [9.987, 3.638, 16.17], [0.634, 7.739, 5.587], [9.424, 1.389, 11.824], [2.069, 1.305, 7.749], [3.115, 10.231, 13.019], [0.919, 6.39, 12.599], [8.956, 6.392, 15.475], [0.248, 6.413, 11.084], [7.515, 3.201, 10.244], [2.666, 6.396, 6.384], [0.243, 10.16, 8.974], [8.645, 8.831, 9.894], [2.677, 3.409, 10.116], [1.765, 1.086, 15.506], [9.349, 5.873, 6.404], [6.15, 9.807, 10.073], [1.198, 7.014, 14.077], [0.516, 7.959, 10.535], [8.902, 1.745, 8.472], [5.049, 3.256, 10.661], [9.834, 4.478, 7.117], [3.869, 6.014, 10.722], [6.406, 3.936, 11.086], [9.879, 2.682, 10.845], [1.863, 9.152, 7.272], [10.144, 7.732, 8.053], [6.03, 9.548, 5.562], [9.42, 3.087, 6.312], [0.948, 4.583, 7.266], [9.185, 1.55, 6.872], [3.348, 5.159, 8.449], [5.408, 6.675, 10.544], [7.209, 9.273, 7.898], [2.166, 7.961, 6.158], [6.543, 3.818, 12.724], [10.137, 8.695, 9.368], [0.452, 3.51, 14.868], [1.078, 0.036, 7.634], [4.611, 9.432, 7.741], [5.838, 8.989, 8.696], [5.655, 7.423, 9.084], [0.95, 3.929, 21.686], [2.963, 10.191, 19.19], [2.309, 3.942, 25.377], [7.034, 9.681, 14.743], [8.864, 7.447, 21.628], [4.748, 0.433, 25.427], [1.118, 0.128, 13.834], [9.044, 2.368, 16.374], [2.344, 2.195, 23.42], [3.572, 6.924, 20.228], [2.308, 0.442, 25.373], [7.561, 7.436, 25.378], [1.308, 0.552, 21.78], [6.186, 3.936, 23.904], [0.938, 3.938, 23.901], [8.854, 5.685, 25.001], [3.991, 1.616, 20.798], [7.781, 2.157, 21.237], [8.781, 8.904, 19.465], [2.389, 5.712, 21.288], [6.54, 5.328, 19.719], [4.751, 3.935, 25.428], [6.185, 0.434, 23.904], [9.999, 0.438, 25.429], [5.048, 8.226, 18.551], [2.346, 9.186, 23.419], [7.915, 0.204, 17.205], [10.002, 3.937, 25.427], [6.639, 2.439, 15.056], [1.046, 7.245, 21.651], [10.317, 2.189, 23.611], [5.751, 5.66, 16.961], [6.362, 3.851, 21.831], [8.852, 9.184, 25.003], [10.322, 9.19, 23.614], [5.069, 2.184, 23.614], [7.671, 9.121, 21.37], [0.99, 8.011, 18.676], [7.596, 5.687, 23.418], [10.32, 5.687, 23.608], [3.516, 4.085, 21.554], [4.986, 3.279, 20.461], [6.351, 7.541, 21.674], [10.308, 3.942, 19.914], [8.851, 2.186, 25.004], [5.071, 9.184, 23.611], [7.597, 9.181, 23.42], [7.56, 3.939, 25.374], [2.31, 7.435, 25.371], [9.042, 0.444, 18.84], [2.347, 5.683, 23.415], [2.934, 8.358, 18.378], [9.257, 5.725, 19.718], [5.071, 5.684, 23.611], [0.935, 0.44, 23.904], [8.145, 6.633, 14.087], [6.355, 0.236, 21.784], [8.843, 3.912, 21.401], [10.238, 7.42, 20.099], [2.173, 2.197, 21.303], [10.002, 7.435, 25.424], [8.756, 0.42, 20.943], [0.938, 7.436, 23.899], [6.189, 7.434, 23.904], [3.602, 5.684, 25.0], [3.601, 2.186, 25.002], [4.751, 7.434, 25.428], [7.744, 5.69, 21.298], [3.602, 9.183, 25.002], [7.594, 2.185, 23.421], [7.558, 0.435, 25.374], [5.04, 6.244, 18.83], [10.558, 8.825, 16.571], [10.778, 0.315, 18.02], [9.104, 2.41, 19.354], [4.192, 4.28, 18.882], [10.587, 6.553, 15.156], [2.174, 0.772, 17.7], [4.97, 1.715, 13.125], [3.891, 9.676, 21.396], [9.173, 4.354, 13.042], [5.288, 7.414, 14.814], [3.042, 2.539, 17.064], [2.516, 9.417, 16.784], [1.575, 2.678, 19.349], [2.456, 2.943, 15.066], [10.717, 4.078, 17.544], [4.496, 3.932, 14.524], [1.37, 5.377, 19.546], [7.654, 9.124, 12.21], [9.892, -0.043, 14.859], [7.039, 3.54, 17.517], [2.74, 6.686, 14.314], [6.55, 2.26, 19.652], [4.225, 5.901, 15.626], [6.636, 8.676, 16.917], [3.107, 8.046, 12.202], [2.332, 4.347, 17.984], [3.309, 6.431, 17.493], [8.608, 7.38, 16.64], [8.18, 0.873, 15.144], [6.759, 8.065, 13.588]]}, "run_times": ["melt and quench of 2 cells with the learned potential PET-MAD, 64 runs (174 atoms): 2,868 to 5,263 s each on 4 vCPUs (AMD EPYC, Intel Xeon).", "r²SCAN relaxation, 127 runs (174 atoms): 126 to 1,047 s each on 16 vCPUs (AMD EPYC, Intel Xeon).", "HSE06 single point, 4 runs (174 atoms): 421 to 773 s each on 16 vCPUs (AMD EPYC)."]}